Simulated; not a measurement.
{"fragment": "SiH2I", "formula": "SiH2I", "face": "Mo(321)", "about": "Part of a network of reactions for the thermal atomic layer deposition of Mo on itself. The slab was cut from the crystal at rev-vdW-DF2's lattice (a = 3.149 Å), and is 8.2 Å thick, with its lowest 45% of atoms held. It has narrow (110) terraces, between close-packed steps. In rev-vdW-DF2's tests of this slab with Cl, CO and an adatom, a finer k-mesh than the energies' moved an energy of adsorption by up to 0.02 eV (0.9%), a wider cell (where the site was the same) by 0.010 eV (0.5%), and more held layers by 0.007 eV (0.4%), where the percentages are of those energies' mean size.", "method": "Plane-wave PAW DFT. rev-vdW-DF2 made the structures and vibrations, from starts that learned potentials proposed, and r²SCAN+rVV10, optB88-vdW and RPBE are single points on those structures. optB88-vdW is close kin to rev-vdW-DF2, so their agreement shows little, and RPBE has no dispersion, so it binds large fragments too weakly. A star marks what is adsorbed. Each fragment is alone in its cell on a clean face, where a film that grows is crowded and rough. Energies are electronic, with no zero-point energy unless they say so. The slab is Mo66, with its lowest 30 atoms held, in a cell of 1.11 nm² by 25 Å, with a dipole correction. Its k-mesh is 2×2 shifted for structures and 3×3 for energies, which are extrapolated from a Gaussian smearing of 0.2 eV. Each energy had a search for lower electronic states. rev-vdW-DF2's also tested for a magnet, and the other methods have spin only where it found one. Free molecules and solids were relaxed in rev-vdW-DF2 too, in cells and meshes of their own, and each method has one cutoff for them and the slab. Atoms count as bonded within 1.22 times the sum of their covalent radii plus 0.1 Å, and hollows of different stacking aren't told apart. Wavenumbers are with the slab held still, so by the reduced mass the stretch of a bond to one of its atoms is too low, by up to about half where that atom is much the lighter.", "search": "The learned potential PET-MAD relaxed 40 starts, which were made by docking it at random sites. It then tried 16 changes to the lowest. Another learned potential relaxed 96 more starts. DFT relaxed 3 of the proposed structures.", "known_errors": ["Against 9 binding energies of H, O and small molecules on Ru, Rh and Ir, derived from measurements, the mean absolute error was 0.33 eV (29% of the mean size) in rev-vdW-DF2, 0.49 (43%) in r²SCAN+rVV10, 0.33 (29%) in optB88-vdW and 0.29 (25%) in RPBE. In rev-vdW-DF2, all of them were too strong. RPBE's error is mostly that of NH₃ and two alkanes, which it binds too weakly or not at all. In rev-vdW-DF2, 7 differences between them of over 0.2 eV (0.61 on average) were 25% off, and 100% had the right sign. So rev-vdW-DF2 missed our pass mark (0.2 eV and 25%, with differences under 50% off and 85% right in sign). Trends between faces are barely tested. No measured case had a halogen, a precursor or a large ligand, or was on Mo or a compound.", "A random 75 early fragments were searched again, about three times as hard and from another seed. In rev-vdW-DF2 that found a state over 0.1 eV lower (3% of a mean formation energy) in 6 of them, by at most 0.8 eV. The larger ones among them had had about 50 to 65 starts on PET-MAD, where later ones have 112."], "first_starts_that_became_something_else_on_PET-MAD": {"SiH* + H* + I*": 18, "2 H* + I* + Si*": 10, "SiH2* + I*": 9, "SiHI* + H*": 1, "others": 1}, "formation_energy_eV": {"reaction": "SiH4(g) + HI(g) → SiH2I* + 1.5 H2(g)", "rev-vdW-DF2": -2.78, "r²SCAN+rVV10": -3.07, "optB88-vdW": -2.68, "RPBE": -2.12, "range": "0.95 eV, 36% of their mean size (0.39 eV without RPBE)", "signs": "agree"}, "in_rev-vdW-DF2": {"bonded": "Si to 3 Mo; H to 1 Mo (×2)", "bonds_to_the_slab_Å": {"Si1–Mo(s)": [2.5, 2.56, 2.57], "H2–Mo(s)": [1.86], "H3–Mo(s)": [1.9]}, "own_bonds_Å": {"Si1–H2": 1.71, "Si1–H3": 1.67, "Si1–I4": 2.49}, "bader_charge_e": -0.58, "bader_charges_e": {"Si1": 0.99, "H2": -0.52, "H3": -0.58, "I4": -0.48}, "work_function_eV": {"clean": 4.45, "with_it": 4.74}, "d_band_centre_of_the_bonded_atoms_when_clean_eV": -0.19, "largest_move_of_a_slab_atom_Å": 0.12, "wavenumbers_cm-1": "26 26 96 202 208 420 429 571 1029 1168 1370 1424", "structure_Å": "Si1 0.00 0.00 1.35; H2 0.61 -1.58 1.12; H3 1.47 0.62 1.82; I4 -0.89 -0.45 3.63; Mo(s) -1.17 0.71 -0.75; Mo(s) 0.86 -1.27 -0.69; Mo(s) 1.85 1.23 0.06"}, "doubts": ["Some of these results are doubtful; see the notes after them."], "notes_on_the_results": {"doubts": ["In DFT 2 of its 3 starts didn't stay whole, and the lowest of those became 2 H* + I* + Si*, so this minimum may be a high and short-lived one, whose energy is no guide to how strongly the face binds it."]}, "run_times": ["a search for a fragment's poses with the learned potential PET-MAD (70 atoms): 136 s on 16 vCPUs (AMD EPYC).", "relaxations with a learned potential, and not DFT (70 atoms): 14 s on one shared H100.", "rev-vdW-DF2 relaxation of a slab, 4 runs (66 to 70 atoms): 29 to 228 s each on 16 vCPUs (AMD EPYC, Intel Xeon).", "rev-vdW-DF2 single point on a slab, with a search for lower electronic states, 3 runs (66 to 70 atoms): 16 to 588 s each on 16 vCPUs (AMD EPYC).", "r²SCAN+rVV10 single point on a slab, with a search for lower electronic states, 2 runs (66 to 70 atoms): 117 to 694 s each on 16 vCPUs (AMD EPYC, Intel Xeon).", "optB88-vdW single point on a slab, with a search for lower electronic states, 2 runs (66 to 70 atoms): 36 to 56 s each on 16 vCPUs (AMD EPYC).", "RPBE single point on a slab, with a search for lower electronic states, 2 runs (66 to 70 atoms): 34 to 136 s each on 16 vCPUs (AMD EPYC, Intel Xeon).", "rev-vdW-DF2 force constants of an adsorbate by finite differences in the DFT code (70 atoms): 928 s on 16 vCPUs (Intel Xeon)."]}